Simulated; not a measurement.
{"formula": "Y4(Te4O10)(SO4)4", "space_group": "P-1", "property": "electric field gradients and quadrupole couplings", "method": {"name": "r²SCAN", "program": "dft", "known_error": "In our tests on 74 crystals, 83 quadrupole couplings of various elements lay typically 10% from the measured ones, and within 25% four times in five, though small ones can be far off."}, "notes": ["The gradients are for atoms at rest. Vzz is the tensor's principal value of largest size. A coupling is the size of eQVzz/h, for the isotope's tabulated quadrupole moment Q (Stone, IAEA, INDC(NDS)-0833, 2021). A site's number counts its element's sites in the structure's order.", "Spin–orbit coupling is left out, which can move the gradients at and beside Te. In our tests it moved some heavy elements' by next to nothing, and Bi's in Bi₂Se₃ by over half.", "The remaining notes are on the crystal's structure and ground state.", "The gap in r²SCAN is typically 20 to 30% too narrow, by our tests."], "caution": "Some of these results are doubtful; see the notes after them.", "structure": {"cell": {"a": 5.409, "b": 8.323, "c": 13.387, "alpha": 88.66, "beta": 87.47, "gamma": 72.68}, "sites": [["Y", "2i", 0.0947, 0.2302, 0.3794], ["Y", "2i", 0.235, 0.2239, 0.8737], ["Te", "2i", 0.4484, 0.5724, 0.3626], ["Te", "2i", 0.458, 0.4465, 0.1157], ["S", "2i", 0.1115, 0.0852, 0.1261], ["S", "2i", 0.2688, 0.0786, 0.6213], ["O", "2i", 0.0487, 0.1886, 0.2176], ["O", "2i", 0.1069, 0.9788, 0.8939], ["O", "2i", 0.1316, 0.588, 0.1318], ["O", "2i", 0.1472, 0.1652, 0.7137], ["O", "2i", 0.1543, 0.9458, 0.5967], ["O", "2i", 0.154, 0.1965, 0.0439], ["O", "2i", 0.2204, 0.2065, 0.5396], ["O", "2i", 0.2581, 0.5638, 0.5781], ["O", "2i", 0.3087, 0.4033, 0.3314], ["O", "2i", 0.3498, 0.9449, 0.1393], ["O", "2i", 0.3918, 0.4065, 0.9623], ["O", "2i", 0.4114, 0.4202, 0.773], ["O", "2i", 0.45, 0.9922, 0.3669]], "relaxed_in": "r²SCAN", "starting_structure": "a guess, made by putting other elements into another crystal's structure, and relaxing or resizing it with learned potentials"}, "values": {"sites": {"Y1": {"Vzz_1e21_V_per_m2": 2.68, "asymmetry": 0.73}, "Y2": {"Vzz_1e21_V_per_m2": 4.94, "asymmetry": 0.69}, "Te1": {"Vzz_1e21_V_per_m2": -50.3, "asymmetry": 0.34}, "Te2": {"Vzz_1e21_V_per_m2": -56.6, "asymmetry": 0.5}, "S1": {"Vzz_1e21_V_per_m2": -0.8, "asymmetry": 0.96, "isotope": "33S", "quadrupole_coupling_size_MHz": 1.33, "highest_NQR_line_MHz": 0.762}, "S2": {"Vzz_1e21_V_per_m2": 0.39, "asymmetry": 0.56, "isotope": "33S", "quadrupole_coupling_size_MHz": 0.656, "highest_NQR_line_MHz": 0.345}, "O1": {"Vzz_1e21_V_per_m2": 13.8, "asymmetry": 0.09, "Vzz_axis": "towards a neighbouring S", "isotope": "17O", "quadrupole_coupling_size_MHz": 8.57, "highest_NQR_line_MHz": 2.57}, "O2": {"Vzz_1e21_V_per_m2": 14.0, "asymmetry": 0.14, "Vzz_axis": "towards a neighbouring S", "isotope": "17O", "quadrupole_coupling_size_MHz": 8.67, "highest_NQR_line_MHz": 2.59}, "O3": {"Vzz_1e21_V_per_m2": 11.6, "asymmetry": 0.11, "Vzz_axis": "towards a neighbouring Te", "isotope": "17O", "quadrupole_coupling_size_MHz": 7.2, "highest_NQR_line_MHz": 2.15}, "O4": {"Vzz_1e21_V_per_m2": 13.7, "asymmetry": 0.09, "Vzz_axis": "towards a neighbouring S", "isotope": "17O", "quadrupole_coupling_size_MHz": 8.45, "highest_NQR_line_MHz": 2.53}, "O5": {"Vzz_1e21_V_per_m2": 13.7, "asymmetry": 0.02, "Vzz_axis": "towards a neighbouring S", "isotope": "17O", "quadrupole_coupling_size_MHz": 8.51, "highest_NQR_line_MHz": 2.55}, "O6": {"Vzz_1e21_V_per_m2": 13.8, "asymmetry": 0.03, "Vzz_axis": "towards a neighbouring S", "isotope": "17O", "quadrupole_coupling_size_MHz": 8.54, "highest_NQR_line_MHz": 2.56}, "O7": {"Vzz_1e21_V_per_m2": 13.7, "asymmetry": 0.1, "Vzz_axis": "towards a neighbouring S", "isotope": "17O", "quadrupole_coupling_size_MHz": 8.45, "highest_NQR_line_MHz": 2.53}, "O8": {"Vzz_1e21_V_per_m2": 10.5, "asymmetry": 0.34, "Vzz_axis": "towards a neighbouring Te", "isotope": "17O", "quadrupole_coupling_size_MHz": 6.52, "highest_NQR_line_MHz": 1.92}, "O9": {"Vzz_1e21_V_per_m2": 10.7, "asymmetry": 0.2, "Vzz_axis": "towards a neighbouring Te", "isotope": "17O", "quadrupole_coupling_size_MHz": 6.61, "highest_NQR_line_MHz": 1.97}, "O10": {"Vzz_1e21_V_per_m2": 13.9, "asymmetry": 0.03, "Vzz_axis": "towards a neighbouring S", "isotope": "17O", "quadrupole_coupling_size_MHz": 8.58, "highest_NQR_line_MHz": 2.57}, "O11": {"Vzz_1e21_V_per_m2": 10.0, "asymmetry": 0.72, "Vzz_axis": "at 19° to its shortest bond (to Te)", "isotope": "17O", "quadrupole_coupling_size_MHz": 6.21, "highest_NQR_line_MHz": 1.72}, "O12": {"Vzz_1e21_V_per_m2": 10.3, "asymmetry": 0.84, "Vzz_axis": "at 22° to its shortest bond (to Te)", "isotope": "17O", "quadrupole_coupling_size_MHz": 6.37, "highest_NQR_line_MHz": 1.73}, "O13": {"Vzz_1e21_V_per_m2": 13.8, "asymmetry": 0.08, "Vzz_axis": "towards a neighbouring S", "isotope": "17O", "quadrupole_coupling_size_MHz": 8.52, "highest_NQR_line_MHz": 2.55}}}, "ground_state": {"method": "r²SCAN", "program": "dft", "energy_above_hull_meV_per_atom": 0, "magnetic_order": "none"}, "notes_on_the_results": {"notes": ["By Löwdin's projections, O1's p orbital along the axis of Vzz holds 1.45 electrons, and the two across it 1.79 each on average; O10's p orbital along the axis of Vzz holds 1.45 electrons, and the two across it 1.79 each on average; O2's p orbital along the axis of Vzz holds 1.45 electrons, and the two across it 1.79 each on average. These counts move charge from anions to cations, so they compare only between sites with like neighbours, and to about 0.03 electron. In our tests such counts followed large changes of a gradient, but not always those of about 10%.", "Where the asymmetry is near 1, Vzz's sign and axis say little."]}, "run_times": {"this_property": ["r²SCAN single point with electric field gradients (38 atoms, 80 k-points): 24 s on 16 vCPUs (AMD EPYC).", "r²SCAN single point (38 atoms, 80 k-points): 41 s on 16 vCPUs (AMD EPYC).", "Together these used 17 vCPU-minutes."]}}